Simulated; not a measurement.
{"formula": "ScNiPtGa", "space_group": "P-6m2", "property": "Bader charges", "method": {"name": "r²SCAN, with Bader's analysis of the density", "program": "our DFT code", "known_error": "In our tests on over 100 crystals, our DFT code's and VASP's mean charges of an element differed by 0.01 e in the median, and by about 0.3 e at most, in perchlorates, where our DFT code's match a calculation with all the electrons."}, "notes": ["Sites are numbered by element in the order of the structure's list, and are given only where an element's atoms differ by 0.05 e or more.", "A Bader charge is not an oxidation state: in a salt it's usually smaller, and in an alloy it also counts how the atoms share the space.", "Our own script averages the atoms' charges, and gives any maximum of the density on a bond between two like atoms of a non-metal or metalloid to those atoms.", "Electrons between the atoms, as in an electride, count as an atom's unless the density has a maximum there.", "The values leave out spin–orbit coupling."], "structure": {"cell": {"a": 4.165, "c": 8.38}, "sites": [["Sc", "1a", 0, 0, 0], ["Sc", "1d", "1/3", "2/3", 0.5], ["Ni", "2g", 0, 0, 0.3408], ["Pt", "2h", "1/3", "2/3", 0.1703], ["Ga", "2i", "2/3", "1/3", 0.2684]], "relaxed_in": "r²SCAN", "starting_structure": "a calculated one from the Open Quantum Materials Database"}, "values": {"mean_charges_e": {"Sc": 1.66, "Ni": -0.58, "Pt": -1.42, "Ga": 0.33}, "charges_of_unlike_sites_e": {"Sc1": 1.7, "Sc2": 1.62}, "mean_basin_volumes_Å3": {"Sc": 10.5, "Ni": 15.2, "Pt": 22.9, "Ga": 14.3}}, "ground_state": {"method": "r²SCAN", "program": "our DFT code", "energy_above_hull_meV_per_atom": 49, "magnetic_order": "none"}, "run_times": {"this_property": ["Our DFT code, r²SCAN single point with Bader charges (8 atoms, 864 k-points): 76 s on 4 vCPUs (Intel Xeon)."]}}